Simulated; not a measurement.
{"formula": "Ti2RhSi2", "space_group": "C2/m", "property": "optical response and colour of a metal", "method": {"name": "r²SCAN", "program": "dft", "known_error": "In our tests on 21 metals, its reflectance near 633 nm missed the measured one by 4 percentage points in the median, but by 19 to 28 in copper, TiN and AuAl₂, and in an earlier test by 38 in VN."}, "notes": ["The spectrum is that of independent particles, without local fields or spin–orbit coupling. The free electrons' damping isn't calculated, but taken as 0.1 eV. The transitions between bands are smeared by 0.1 eV, and their lifetimes, which would smooth peaks and dips, are left out.", "A reflectance is a flat surface's at normal incidence, and the colour is that of its mirror reflection in daylight. They and ε are means over polarisations. The film is free-standing and has that mean ε, and the sunlight is AM1.5G. The sphere is far smaller than the wavelength, and a value for a range is a mean over photon energy.", "The lowest plasmon is taken as the first energy at which ε₁ rises through zero with an ε₂ under 2, or under 5 if that zero is sharp. The strongest peak of energy loss can lie far higher. Over 8 eV ε₁ often grazes zero, so the plasmon can be many eV wide, and another zero could have counted. Its energy hasn't been tested against measurement."], "values": {"unscreened_plasma_energy_of_free_electrons_eV": 2.71, "least_unscreened_plasma_energy_over_polarisations_eV": 2.42, "polarisation_of_plasmon_and_onset": "in the direction in which the crystal conducts best", "lowest_plasmon_eV": 18.96, "interband_onset_eV": null, "reflectance_percent": {"450 nm": 51, "550 nm": 53, "633 nm": 54, "650 nm": 54}, "permittivity_at_633_nm": {"ε1": 2.3, "ε2": 22}, "interband_ε2": {"0.5 eV": 54, "0.75 eV": 35, "1 eV": 34, "1.25 eV": 31, "1.5 eV": 27, "2 eV": 22, "3 eV": 14, "5 eV": 9.8}, "colour_CIELAB": {"L*": 78, "a*": 0, "b*": 2, "C*": 2}, "sunlight_absorbed_by_an_opaque_piece_percent": 45, "daylight_through_a_10_nm_film_percent": 22, "width_of_hyperbolic_range_eV": 0.0, "absorption_of_a_small_sphere_in_water_um2_per_um3": {"400 to 700 nm": 15, "700 to 1350 nm": 4.7}, "mean_interband_ε2_from_800_to_2500_nm": 34}, "structure": {"cell": {"a": 9.734, "b": 3.823, "c": 8.998, "beta": 117.92}, "sites": [["Ti", "4i", 0.0077, 0, 0.1793], ["Ti", "4i", 0.1827, 0, 0.5981], ["Rh", "4i", 0.2819, 0, 0.134], ["Si", "4i", 0.3657, 0, 0.9228], ["Si", "4i", 0.4715, 0, 0.6169]], "relaxed_in": "r²SCAN", "starting_structure": "a calculated one from the Alexandria database"}, "ground_state": {"method": "r²SCAN", "program": "dft", "energy_above_hull_meV_per_atom": 59, "magnetic_order": "none"}, "notes_on_the_results": {"notes": ["The free electrons' plasma energy is 2.71 eV (3.2 at 9° from a, 2.5 along b and 2.4 nearly perpendicular to the ab plane). The plasmon is given for light polarised in the direction in which the crystal conducts best. That polarisation's ε₁ first rises through zero at 0.72 eV, but with an ε₂ of 38 that is too damped to count as a plasmon. The lowest zero that is sharp, or has little loss, is the plasmon at 18.96 eV.", "For light polarised in the direction in which the crystal conducts best, the ε₂ of the transitions between bands is already over 1 at 0.3 eV, the lowest energy that is looked at, so no onset is given. A clear window, in which it stays under 1 just above the plasmon, is looked for only where the plasmon lies under 5 eV.", "The absorption of a small sphere of it in water has no strong, clear peak between 0.5 and 5 eV, but rises to 44 μm² per μm³ by 5 eV. The sphere's plasmon needs ε₁ near −3.5 and a small ε₂.", "From 2.20 eV to 3.30 eV, ε₁ is negative for one polarisation and positive for another, and that is the widest of several such stretches. But to count as hyperbolic it has to be larger in size than ε₂ in both, and no such range is 0.05 eV wide. Within that stretch it comes nearest at 2.80 eV, where ε is −2.2 + 14i at 17° from a and 2.5 + 16i at 45° from c.", "The remaining notes are on the crystal's structure and ground state.", "Another structure of this formula, one from Alexandria in space group P4/mbm, lies 57 meV per atom below the crystal."]}, "run_times": {"this_property": ["r²SCAN single point with independent-particle optics (10 atoms, 432 k-points, 216-point k-mesh for the optics, 127 bands, k·p interpolation between the k-points): 62 s on 16 vCPUs (Intel Xeon)."]}}